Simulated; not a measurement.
{"formula": "La2Pd4Zn3Al", "space_group": "P-4m2", "property": "orbital make-up of the electronic states", "method": {"name": "r²SCAN, with Löwdin's projections of the states", "program": "our DFT code", "known_error": "In our tests on 61 crystals, our DFT code and VASP agreed within 0.05 eV on a centre and 1 point on a share nine times in ten, but another choice of orbitals often changes a share by 10 to 60% of itself, and typically moves a centre by 0.1 eV, or by 0.3 for an early metal's d and 0.7 for a metal's p."}, "notes": ["Our DFT code projects the states on free atoms' orbitals, made orthogonal by Löwdin's method, and our own script averages over energy, so counts and shares are approximate.", "A shell's centre is the mean energy of the middle 80% of its filled states, over all its element's atoms, and its marks are the means around their 10% and 90% points. Its count includes its share of the bonds, so a formally empty shell has one too.", "In our tests against measurement (in arXiv:1505.05245 and arXiv:2007.11150), r²SCAN put the d states of Zn and Cd 1.6 to 3.2 eV too high.", "Energies are from the Fermi level, and states are counted down to −12 eV, or −17 for La 5d, Zn 3d and Al 3p. A shell may have gaps between its marks, so its centre is a mean and needn't be a level. Weight in a distant band can pull a mark far out, and the centre too.", "Densities of states are of both spins, and are converged to about 5%, except beside narrow peaks and in dips. Those at the Fermi level are averaged over about 0.1 eV, so beside a steep edge they take in its tail.", "The rest of the states lies in shells that aren't named, such as most elements' outer s, or in no orbital, as between the atoms. Most metals' empty p shells aren't projected on, so their neighbours' counts and shares take in part of that weight.", "The d shell of La is wide enough to take in part of the neighbours' states, so its weight in the filled states and at the Fermi level can be too high.", "The f shell of La is empty in the free atom, so its count is mixed in from other states, and its weight in the filled states and at the Fermi level depends much on the projection."], "structure": {"cell": {"a": 4.301, "c": 10.472}, "sites": [["La", "2g", 0, 0.5, 0.2446], ["Pd", "1a", 0, 0, 0], ["Pd", "1b", 0.5, 0.5, 0], ["Pd", "2g", 0, 0.5, 0.6299], ["Zn", "1c", 0.5, 0.5, 0.5], ["Zn", "2g", 0, 0.5, 0.872], ["Al", "1d", 0, 0, 0.5]], "relaxed_in": "r²SCAN", "starting_structure": "a calculated one from the Alexandria database"}, "values": {"filled_shells": {"La 5d": {"electrons_per_atom": 2.2, "centre_eV": -2.47, "lower_mark_eV": -5.9, "upper_mark_eV": -0.2}, "La 4f": {"electrons_per_atom": 0.2, "centre_eV": -1.93, "lower_mark_eV": -4.8, "upper_mark_eV": -0.2}, "Pd 4d": {"electrons_per_atom": 9.4, "centre_eV": -3.38, "lower_mark_eV": -4.8, "upper_mark_eV": -2.3}, "Zn 3d": {"electrons_per_atom": 10.0, "centre_eV": -7.38, "lower_mark_eV": -7.5, "upper_mark_eV": -7.0}, "Al 3p": {"electrons_per_atom": 2.3, "centre_eV": -2.82, "lower_mark_eV": -6.0, "upper_mark_eV": -0.3}}, "states_at_the_fermi_level_per_eV_per_atom": 0.52, "mean_states_per_eV_per_atom_in_ranges_from_the_fermi_level": {"−1.5 to 0 eV": 0.38, "−0.3 to 0 eV": 0.5, "0 to 0.3 eV": 0.65, "0 to 1.5 eV": 0.64}, "shares_at_the_fermi_level_percent": {"La 5d": 38, "Al 3p": 15, "Pd 4d": 14, "La 4f": 4, "Zn 3d": 1, "the rest": 29}, "states_at_the_fermi_level_per_eV_per_atom_of_its_element": {"La 5d": 0.97, "La 4f": 0.1, "Pd 4d": 0.18, "Zn 3d": 0.009, "Al 3p": 0.78}}, "ground_state": {"method": "r²SCAN", "program": "our DFT code", "energy_above_hull_meV_per_atom": 37, "magnetic_order": "none"}, "notes_on_the_results": {"notes": ["Within 1.5 eV of the Fermi level the density of states, per eV and atom and averaged over about 0.1 eV, is highest (0.83) at +0.60 eV. Within 1.5 eV of the Fermi level it is lowest (0.27) at −1.25 eV."]}, "run_times": {"this_property": ["Our DFT code, r²SCAN single point with density of states (10 atoms, 256 k-points, 1,575-point k-mesh for the density of states): 32 s on 16 vCPUs (AMD EPYC)."]}}